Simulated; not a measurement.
{"formula": "Pd12Pt6Sn", "space_group": "R-3", "property": "Mössbauer parameters", "of": {"nucleus": "119Sn"}, "method": {"name": "r²SCAN", "program": "dft", "known_error": "In our tests its isomer shifts missed 27 measured ones by 0.12 mm/s on average, and its splittings were typically a quarter off, and too large for tin(II)."}, "notes": ["The parameters are for atoms at rest. Velocities are for the γ ray of 23.87 keV. The splitting has the sign of eQVzz, for the excited level's tabulated quadrupole moment Q of −132 mb (Stone, IAEA, INDC(NDS)-0833, 2021).", "The hyperfine field rests on the calculated magnetic order, leaves out its orbital and dipolar parts, and isn't given as a value. At Sb in Pd₂MnSb it was 15% too large (Phys. Rev. C 13, OSTI 7362589).", "The isomer shift is against CaSnO₃ or SnO₂, from the density at the nucleus by a straight line that is fitted to the measured shifts of 27 sites. How well it ranks similar crystals hasn't been tested.", "Spin–orbit coupling is left out, which can move the gradients at and beside Pt and Sn. In our tests it moved some heavy elements' by next to nothing, and Bi's in Bi₂Se₃ by over half.", "The gradients are those of the magnetic state, whose order, uneven filling of the orbitals or slight distortion can give a site a gradient or an asymmetry that the structure's symmetry forbids."], "caution": "The crystal's structure or ground state is in some doubt; see the notes after the results.", "structure": {"cell": {"a": 12.117, "c": 6.821}, "sites": [["Pd", "18f", 0.0173, 0.1402, 0.6655], ["Pd", "18f", 0.0697, 0.5598, 0.6683], ["Pt", "18f", 0.0358, 0.2821, 0.3287], ["Sn", "3a", 0, 0, 0]], "relaxed_in": "r²SCAN", "starting_structure": "a guess, made by putting other elements into another crystal's structure, and relaxing or resizing it with learned potentials"}, "values": {"sites": {"Sn": {"isomer_shift_mm_per_s": 1.4, "quadrupole_splitting_mm_per_s": null, "contact_hyperfine_field_T": null}}}, "ground_state": {"method": "r²SCAN", "program": "dft", "energy_above_hull_meV_per_atom": 6, "magnetic_order": "ferromagnetic", "kind_of_order_is_decided_in_this_method": false}, "notes_on_the_results": {"notes": ["At Sn the calculation gives a quadrupole splitting of 0.00 mm/s, from Vzz = −0.039 along c and η = 0 (a coarser mesh of k-points changes it by 0.01 mm/s), with Vzz in 10²¹ V/m². The mesh changes the quadrupole splitting by more than its size, so it isn't given as a value.", "At Sn the calculation gives a contact hyperfine field of +2.6 T, counted as positive along the crystal's net spin moment.", "By Löwdin's projections, Sn's valence shell holds 1.30 s and 2.58 p electrons, of which the p orbital along the axis of Vzz holds 0.86 electrons, and the two across it 0.86 each on average. These counts move charge from anions to cations, so they compare only between sites with like neighbours, and to about 0.03 electron. In our tests an imbalance of under 0.2 electron followed the gradient poorly. In a few test crystals an s electron was worth about +3.6 mm/s of shift, and a p electron −0.4.", "The remaining notes are on the crystal's structure and ground state.", "The magnetic order is undecided, since the lowest states are too close to rank with confidence. DFT often gives a metal weak moments that the real one lacks, so this one's may not be real.", "The moments vanish in a run with spin–orbit coupling, so the magnetic order that is given may exist only without it."]}, "run_times": {"this_property": ["r²SCAN single point with electric field gradients, 2 runs (19 atoms, spin-polarised): 2.3 min (320 k-points) and 2.4 min (756 k-points) on 16 vCPUs (Intel Xeon).", "r²SCAN single point (19 atoms, 320 k-points, spin-polarised): 2.6 min on 16 vCPUs (Intel Xeon).", "Together these used 2.0 vCPU-hours."]}}